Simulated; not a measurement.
{"stack_from_the_bottom_up": "Cu(111) | Mo(110), in a second orientation", "subject": "The electrical resistance and the adhesion of a clean, sharp join of two conductors, as at the floor of a via in a chip's wiring.", "series": ["Sharp joins of Cu and Mo (what changes is their faces or their orientation, and with those the strains of the match)"], "method": {"structure": "Plane-wave PAW r²SCAN in our DFT code, at 0 K, with a smooth cutoff centred on 450 eV and no spin–orbit coupling. The slab has 100 atoms and 62 Å², with vacuum beyond it and a dipole correction. Its crystals share one plane lattice, at which each bulk was relaxed along the normal. Each lead's outer planes keep that bulk's spacing, and the upper ones move as one block. The rest was relaxed with 12 k-points in the plane and 0.2 eV of Gaussian smearing, without spin.", "search": "The learned potentials PET-MAD-XS and PET-MAD proposed forms, in 360 relaxations and short anneals. Those varied each crystal's translation and twin, and the number of each lead's atoms at its face (by whole formula units), which come from or go to its bulk. 2 of 2 independent searches ended within 0.01 J/m² of PET-MAD's lowest. r²SCAN relaxed 4 forms, and the lowest that kept both leads' crystals whole is given. The faces, their terminations and orientation, and the repeat were chosen, and not searched. The interfaces were kept sharp, so mixing and reaction weren't tried.", "resistance": "Landauer transmission at zero bias between two semi-infinite perfect crystals, from plane-wave PAW DFT in our DFT code, in r²SCAN, PBEsol and LAK (the meta-GGA of Lebeda, Aschebrock and Kümmel), all on one structure. The junction's potential comes from a slab of 200 atoms, with about 15 Å or more of each crystal, k-points that span 38 Å or more, a Gaussian smearing of 0.1 eV and no search for lower electronic states. Each crystal's potential comes from a bulk run of its own. The plane waves fade out smoothly around 450 eV in r²SCAN, 360 eV in PBEsol and 570 eV in LAK. The conductance per area, G, is averaged over the electrons' energies at 300 K, with the atoms at rest, and is summed over 90 inequivalent k-points in r²SCAN, on a fixed mesh of 22×8. With G₁ and G₂ the perfect crystals' ballistic conductances, the specific resistance is 1/G − (1/G₁ + 1/G₂)/2, a formula that takes the arriving electrons' directions to be randomised. 1 fΩ m² is 10⁻¹⁵ Ω m².", "adhesion": "The work of adhesion parts two materials. A bare lead is left with a perfect, pure face, for which any atoms come from or go to its bulk. Each half keeps the stack's plane lattice, and was shaken and relaxed by r²SCAN, with no search for reconstructions. The energies are single points with 28 k-points and 0.15 eV of smearing, extrapolated to none, each with a search for lower electronic states, which tries other magnetic orders in r²SCAN only. PBEsol and RPBE use r²SCAN's structures, scaled evenly to their own mean volume of the two leads."}, "checks_and_errors": {"resistance": "This method missed its lab check. On sharp joins of 27 pairs of elemental metals, the main method differed from the resistances measured in cold, mostly sputtered multilayers by a factor of 1.8 on average, with 16 too high, and several off by over threefold. A magnet counted by a quarter of the sum of its two spins' resistances. Without the 4 pairs that mix most in those samples the mean factor was 1.6. Where two pairs' measurements differ by over 75%, it ordered them rightly 83% of the time. Through a layer of h-BN it was many orders of magnitude under the one measurement, whose transferred sheet may not have been in clean contact. We found no usable measurement for a conducting liner, a residue or a compound's join. As a second code, SIESTA with TBtrans repeated 88 of our smaller junctions in PBEsol, on the same structures and by the same formula. Of those, 53 had a liner or residue, and 81 were drawn at random. It gave no result on 2 more. It hadn't finished 2 more. Our DFT code's whole resistance differed from SIESTA's by a median 1.9%, and by at most 17%.", "adhesion": "Works of adhesion missed our lab check, on 12 similar pairs, nearly all with Cu. Clean cells at 0 K differed from the measurements, most of which were made hot, by 99% of their size on average (10 too high).", "our_tests_of_these_stacks": "In 12 stacks, longer leads with refined k-points moved the resistance by under 4%, but by 9% through graphene. In eight, denser k-points moved the work by under 1%. Relaxing 4 Å more of each lead moved the work by up to 3%, and the resistance by up to 4% in six joins and by 5, 9 and 21% through three crystalline films. In 12 joins drawn at random, a search of twice the effort from another seed found a form over 0.01 J/m² lower once, by 0.02 J/m². Another orientation can change both values far more.", "limits": "A real join is often rough, mixed or contaminated. A small repeat has no widely spaced misfit dislocations, and fixes the crystals' orientation and strain."}, "layers_in_r²SCAN": {"lower Cu": {"crystal": "fcc", "surface_cells": 11, "principal_strains_in_the_plane_percent": [1.0, 0.9], "strain_along_the_normal_percent": -0.7}, "upper Mo": {"crystal": "bcc", "surface_cells": 9, "principal_strains_in_the_plane_percent": [-0.9, -1.0], "strain_along_the_normal_percent": 0.8, "least_angle_between_its_closest_rows_and_those_of_the_crystal_below_deg": 5}, "atoms_added_to_the_lower_and_the_upper_lead's_perfect_face": [0, 0]}, "resistance": {"by_method": {"r²SCAN": {"specific_resistance_fOhm_m2": 1.41, "conductance_per_fOhm_m2": 0.4374, "perfect_crystal's_ballistic_conductance_per_fOhm_m2": {"lower Cu": 1.11, "upper Mo": 1.18}, "percent_of_channels_reflected": {"lower Cu": 60.6, "upper Mo": 63.1}, "percent_that_must_reflect_for_want_of_a_channel_at_the_same_wavevector_of_this_cell": {"lower Cu": 14.0, "upper Mo": 19.0}, "change_in_the_resistance_on_every_other_k_point_percent": 0.5}, "PBEsol": {"specific_resistance_fOhm_m2": 1.35, "conductance_per_fOhm_m2": 0.4534, "perfect_crystal's_ballistic_conductance_per_fOhm_m2": {"lower Cu": 1.11, "upper Mo": 1.22}, "percent_of_channels_reflected": {"lower Cu": 59.2, "upper Mo": 63.0}, "percent_that_must_reflect_for_want_of_a_channel_at_the_same_wavevector_of_this_cell": {"lower Cu": 11.0, "upper Mo": 19.0}, "change_in_the_resistance_on_every_other_k_point_percent": 0.5}, "LAK": {"specific_resistance_fOhm_m2": 1.48, "conductance_per_fOhm_m2": 0.421, "perfect_crystal's_ballistic_conductance_per_fOhm_m2": {"lower Cu": 1.11, "upper Mo": 1.13}, "percent_of_channels_reflected": {"lower Cu": 62.1, "upper Mo": 62.9}, "percent_that_must_reflect_for_want_of_a_channel_at_the_same_wavevector_of_this_cell": {"lower Cu": 17.0, "upper Mo": 19.0}, "change_in_the_resistance_on_every_other_k_point_percent": 0.6}}, "range_across_methods_as_percent_of_their_mean": 9.7, "what_it_adds_to_a_via_of_10_by_10_nm_in_r²SCAN_ohm": 14.1, "specific_resistance_if_the_join_scattered_every_electron_at_random_from_r²SCAN's_leads_fOhm_m2": 0.872}, "adhesion": {"lower Cu | upper Mo": {"work_of_adhesion_J_m2": {"r²SCAN": 3.6, "PBEsol": 3.84, "RPBE": 2.86}, "work_functions_of_the_parted_faces_in_r²SCAN_eV": {"lower half": 4.82, "upper half": 4.58}}}, "other_low_forms": [{"r²SCAN_energy_over_the_given_form_J_m2": 0.024, "r²SCAN_specific_resistance_fOhm_m2": 1.44}], "bonds_and_charges_in_r²SCAN": {"lower Cu | upper Mo": {"spacing_of_the_two_first_layers_A": 2.26, "their_ranges_of_heights_A": [0.11, 0.04], "pairs_of_the_two_materials": {"Cu-Mo": {"shortest_A": 2.64, "within_3.32_A": {"per_nm2": 50.0, "mean_A": 2.79}}}, "atoms_at_the_interface": {"lower Cu": {"Cu": {"atoms": 11, "mean_bader_charge_e": -0.12}}, "upper Mo": {"Mo": {"atoms": 9, "mean_bader_charge_e": 0.13}}}}, "the leads' deeper relaxed planes": {"lower Cu": {"Cu": {"atoms": 22, "mean_bader_charge_e": 0.0}}, "upper Mo": {"Mo": {"atoms": 18, "mean_bader_charge_e": 0.02}}}, "net_bader_charge_e_per_nm2": {"lower Cu": -2.2, "upper Mo": 2.2}}, "structure": {"about": "The relaxed slab. Its first 22 atoms and its next 18 are perfect crystal, which the lower and the upper lead continue.", "cell_A": [[4.4176, 0.0, 0.0], [-2.2088, 14.0423, 0.0], [0.0, 0.0, 33.0]], "atoms_A": [["Cu", 1.478, 5.106, 8.551], ["Cu", 1.478, 7.659, 8.551], ["Cu", 1.478, 10.213, 8.551], ["Cu", 1.478, 12.766, 8.551], ["Cu", 3.686, 1.277, 8.551], ["Cu", 3.686, 3.83, 8.551], ["Cu", -0.731, 6.383, 8.551], ["Cu", -0.731, 8.936, 8.551], ["Cu", -0.731, 11.489, 8.551], ["Cu", 1.478, 0.0, 8.551], ["Cu", 1.478, 2.553, 8.551], ["Cu", 0.743, 6.383, 6.5], ["Cu", 0.743, 8.936, 6.5], ["Cu", 0.743, 11.489, 6.5], ["Cu", 2.951, 0.0, 6.5], ["Cu", 2.951, 2.553, 6.5], ["Cu", 2.951, 5.106, 6.5], ["Cu", 2.951, 7.659, 6.5], ["Cu", -1.466, 10.213, 6.5], ["Cu", -1.466, 12.766, 6.5], ["Cu", 0.743, 1.277, 6.5], ["Cu", 0.743, 3.83, 6.5], ["Mo", 2.528, 8.452, 23.683], ["Mo", 0.32, 10.012, 23.683], ["Mo", 2.528, 11.572, 23.683], ["Mo", 0.32, 13.133, 23.683], ["Mo", 0.32, 0.651, 23.683], ["Mo", 2.528, 2.211, 23.683], ["Mo", 0.32, 3.771, 23.683], ["Mo", 2.528, 5.331, 23.683], ["Mo", 0.32, 6.892, 23.683], ["Mo", 2.528, 6.892, 25.929], ["Mo", 0.32, 8.452, 25.929], ["Mo", 2.528, 10.012, 25.929], ["Mo", 0.32, 11.572, 25.929], ["Mo", -1.889, 13.133, 25.929], ["Mo", 2.528, 0.651, 25.929], ["Mo", 0.32, 2.211, 25.929], ["Mo", 2.528, 3.771, 25.929], ["Mo", 0.32, 5.331, 25.929], ["Cu", 3.746, 1.248, 14.676], ["Cu", -0.497, 3.817, 14.77], ["Cu", -0.62, 6.407, 14.696], ["Cu", -0.925, 8.927, 14.703], ["Cu", -1.055, 11.492, 14.771], ["Cu", 1.377, -0.01, 14.671], ["Cu", 1.659, 2.517, 14.733], ["Cu", 1.687, 5.125, 14.752], ["Cu", 1.44, 7.668, 14.665], ["Cu", 1.175, 10.201, 14.76], ["Cu", 1.233, 12.774, 14.728], ["Cu", 3.018, 2.57, 12.648], ["Cu", 3.027, 5.089, 12.66], ["Cu", 2.939, 7.632, 12.629], ["Cu", -1.575, 10.207, 12.667], ["Cu", -1.555, 12.769, 12.652], ["Cu", 0.768, 1.301, 12.626], ["Cu", 0.827, 3.83, 12.67], ["Cu", 0.785, 6.353, 12.634], ["Cu", 0.67, 8.922, 12.646], ["Cu", 0.629, 11.487, 12.672], ["Cu", 2.917, 0.017, 12.632], ["Cu", 2.235, 3.828, 10.597], ["Cu", 2.229, 6.364, 10.588], ["Cu", 2.196, 8.926, 10.602], ["Cu", 2.18, 11.485, 10.607], ["Cu", 0.0, 0.006, 10.594], ["Cu", 0.025, 2.561, 10.591], ["Cu", 0.026, 5.093, 10.594], ["Cu", 0.006, 7.643, 10.592], ["Cu", -0.027, 10.208, 10.607], ["Cu", -0.018, 12.765, 10.604], ["Cu", 2.225, 1.287, 10.587], ["Mo", -1.853, 13.133, 16.975], ["Mo", 2.527, 0.654, 16.957], ["Mo", 0.282, 2.216, 16.975], ["Mo", 2.473, 3.772, 16.995], ["Mo", 0.272, 5.327, 16.986], ["Mo", 2.511, 6.886, 16.963], ["Mo", 0.342, 8.448, 16.967], ["Mo", 2.579, 10.011, 16.992], ["Mo", 0.374, 11.571, 16.997], ["Mo", 2.555, 11.572, 19.204], ["Mo", 0.336, 13.133, 19.199], ["Mo", 0.318, 0.65, 19.194], ["Mo", 2.51, 2.21, 19.199], ["Mo", 0.293, 3.771, 19.205], ["Mo", 2.506, 5.332, 19.203], ["Mo", 0.311, 6.892, 19.197], ["Mo", 2.538, 8.45, 19.197], ["Mo", 0.343, 10.011, 19.203], ["Mo", 2.537, 10.012, 21.441], ["Mo", 0.33, 11.573, 21.442], ["Mo", -1.883, 13.133, 21.44], ["Mo", 2.528, 0.65, 21.439], ["Mo", 0.312, 2.21, 21.44], ["Mo", 2.518, 3.771, 21.442], ["Mo", 0.311, 5.332, 21.441], ["Mo", 2.525, 6.892, 21.44], ["Mo", 0.323, 8.451, 21.44]]}, "run_times": ["r²SCAN relaxation of a bulk crystal, in our DFT code, 2 runs (1 atoms): 4 to 5 s each on 8 vCPUs (AMD EPYC).", "r²SCAN relaxation of the bulk crystals on their common plane lattice, in our DFT code (1 atoms): 19 s on 16 vCPUs (AMD EPYC).", "search for the stack's forms with the learned potentials PET-MAD-XS and PET-MAD, 2 runs (100 atoms): 261 to 452 s each on 16 vCPUs (AMD EPYC, Intel Xeon).", "r²SCAN relaxation of the stack, in our DFT code, 4 runs (98 to 100 atoms): 295 to 1,120 s each on 16 vCPUs (AMD EPYC, Intel Xeon).", "r²SCAN single point of a strained bulk crystal, in our DFT code (1 atoms): 31 s on 16 vCPUs (AMD EPYC).", "r²SCAN single point, in our DFT code, 4 runs (45 to 100 atoms): 466 to 5,847 s each on 16 vCPUs (AMD EPYC, Intel Xeon).", "r²SCAN relaxation of one of the parted halves, in our DFT code, 2 runs (45 to 55 atoms): 49 to 70 s each on 16 vCPUs (AMD EPYC, Intel Xeon).", "PBEsol relaxation of a bulk crystal, in our DFT code, 2 runs (1 atoms): 5 to 6 s each on 8 vCPUs (AMD EPYC).", "PBEsol single point, in our DFT code, 3 runs (45 to 100 atoms): 253 to 983 s each on 16 vCPUs (AMD EPYC).", "RPBE relaxation of a bulk crystal, in our DFT code, 2 runs (1 atoms): 5 to 6 s each on 8 vCPUs (AMD EPYC).", "RPBE single point, in our DFT code, 3 runs (45 to 100 atoms): 644 to 1,460 s each on 16 vCPUs (Intel Xeon).", "r²SCAN transmission in our DFT code, 2 runs (200 atoms): 1,393 to 2,761 s each on 32 vCPUs (AMD EPYC, AMD EPYC 9755).", "PBEsol transmission in our DFT code (200 atoms): 3,053 s on 32 vCPUs (Intel Xeon).", "LAK transmission in our DFT code (200 atoms): 2,309 s on 32 vCPUs (AMD EPYC)."]}